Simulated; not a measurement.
{"formula": "Ti2TaZn3", "space_group": "P4/mmm", "property": "plasma frequency and Fermi velocity", "method": {"name": "r²SCAN", "program": "The DFT code and BoltzTraP2 26.3.1", "known_error": "In our tests on 28 metals, its plasma frequencies missed the measured ones by 13% in the median and were mostly too high, most of all in the magnets Fe and FeSn, at 1.7 and 2.6 times the measured."}, "notes": ["BoltzTraP2 interpolated the bands from 306 irreducible k-points. The sums over the Fermi surface are at 300 K, without spin–orbit coupling. The plasma frequency is Drude's, unscreened. All electrons are taken to have one mean free path λ, which isn't calculated. Correlations that make electrons heavier are left out.", "These are the figures of the magnetic order that is given, and can change much with that order.", "The remaining notes are on the crystal's structure and ground state.", "r²SCAN can give a metal moments that are too large, or that the real one lacks, and can choose the wrong order."], "caution": "The crystal's structure or ground state is in some doubt; see the notes after the results.", "values": {"plasma_frequency_eV": 4.69, "rms_fermi_velocity_1e5_m_per_s": 5.3, "resistivity_times_mean_free_path_1e-16_ohm_m2": 12.5, "lowest_plasma_frequency_eV": 3.13, "highest_plasma_frequency_eV": 5.3, "resistivity_times_mean_free_path_along_best_axis_1e-16_ohm_m2": 9.75, "resistivity_times_mean_free_path_along_worst_axis_1e-16_ohm_m2": 28.7}, "structure": {"cell": {"a": 2.824, "c": 11.648}, "sites": [["Ti", "2g", 0, 0, 0.3341], ["Ta", "1a", 0, 0, 0], ["Zn", "1d", 0.5, 0.5, 0.5], ["Zn", "2h", 0.5, 0.5, 0.1694]], "relaxed_in": "r²SCAN", "starting_structure": "a calculated one from the Alexandria database"}, "ground_state": {"method": "r²SCAN", "program": "dft", "energy_above_hull_meV_per_atom": 46, "magnetic_order": "antiferromagnetic", "kind_of_order_is_decided_in_this_method": false}, "notes_on_the_results": {"notes": ["The plasma frequency is 5.30 eV in the ab plane and 3.13 along c, with a root mean square of 4.69. On their own k-mesh, these sums have 0.46 states per eV and atom at the Fermi level.", "The resistivity times λ is 9.75 × 10⁻¹⁶ Ω m² in the ab plane and 28.7 along c, with a harmonic mean of 12.5.", "The remaining notes are on the crystal's structure and ground state.", "The magnetic order is undecided, since the lowest states are too close to rank with confidence."]}, "run_times": {"this_property": ["r²SCAN single point with band energies, 5 runs (12 atoms, 648 k-points, spin-polarised): from 15 s (bands at 64 k-points) to 41 s (bands at 320 k-points) on 16 vCPUs (AMD EPYC), summing to 2.5 min.", "BoltzTraP2, band interpolation and Boltzmann transport, 3 runs (12 atoms, 18 bands): from 8 s (135 irreducible k-points) to 12 s (64 irreducible k-points) on 4 vCPUs (AMD EPYC), summing to 29 s.", "Together these used 42 vCPU-minutes."]}}